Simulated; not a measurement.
{"formula": "RbLiCdS2", "space_group": "I-4m2", "property": "band gap under pressure", "method": {"name": "r²SCAN+rVV10, from cells of slightly less and more volume with the shape and atoms relaxed, at 0 K", "program": "dft", "known_error": "In our tests of r²SCAN on nine mostly stiff crystals without moments, the gap's dE/d ln V was on average 1.0 eV from the measured one and its dE/dP 7 meV per GPa, though a soft crystal's error per GPa can be many times that."}, "notes": ["The remaining notes are on the crystal's structure and ground state.", "The gap in r²SCAN+rVV10 is typically 20 to 30% too narrow, by our tests."], "structure": {"cell": {"a": 4.166, "c": 13.689}, "sites": [["Rb", "2a", 0, 0, 0], ["Li", "2c", 0, 0.5, 0.25], ["Cd", "2d", 0, 0.5, 0.75], ["S", "4e", 0, 0, 0.3556]], "relaxed_in": "r²SCAN+rVV10", "starting_structure": "a calculated one, made by putting other elements into a structure from the Materials Project or the Crystallography Open Database and relaxing it with the learned potential PET-OMat"}, "values": {"gap_slope_with_pressure_meV_per_GPa": 57.3, "gap_slope_with_log_volume_eV": -1.7, "least_direct_gap_slope_with_log_volume_eV": -1.7, "hydrostatic_bulk_modulus_GPa": 29.6}, "ground_state": {"method": "r²SCAN+rVV10", "program": "dft", "energy_above_hull_meV_per_atom": 0, "band_gap_eV": 2.51, "magnetic_order": "none"}, "notes_on_the_results": {"notes": ["With 2% less and more volume (steps of 0.02 in ln V), and the shape and atoms relaxed, the pressure changes by +0.63 and −0.56 GPa, which is a bulk modulus of 29.6 GPa. Each 1% of volume changes a by 0.28% and c by 0.43%.", "The r²SCAN+rVV10 gap changes by +34 meV when squeezed and by −34 meV when stretched, so dE/d ln V is −1.70 eV and dE/dP is 57.3 meV per GPa.", "The gap stays direct, so the least direct gap has nearly the same slope."]}, "run_times": {"this_property": ["r²SCAN+rVV10 relaxation in a fixed cell, 5 runs (5 atoms, 400 k-points): from 12 s (1 step) to 22 s (2 steps) on 4 vCPUs (Intel Xeon), summing to 90 s.", "r²SCAN+rVV10 single point with band energies, 3 runs (5 atoms, 72 k-points, bands at 39 k-points): 8 to 12 s each on 4 vCPUs (Intel Xeon), summing to 32 s.", "Together these used 8.1 vCPU-minutes."]}}